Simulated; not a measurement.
{"formula": "Nb9Mo", "space_group": "P2_1/m", "property": "electric field gradients and quadrupole couplings", "method": {"name": "r²SCAN", "program": "dft", "known_error": "In our tests on 74 crystals, 83 quadrupole couplings of various elements lay typically 10% from the measured ones, and within 25% four times in five, though small ones can be far off."}, "notes": ["The gradients are for atoms at rest. Vzz is the tensor's principal value of largest size. A coupling is the size of eQVzz/h, for the isotope's tabulated quadrupole moment Q (Stone, IAEA, INDC(NDS)-0833, 2021). A site's number counts its element's sites in the structure's order."], "caution": "Some of these results are doubtful; see the notes after them.", "values": {"sites": {"Nb1": {"Vzz_1e21_V_per_m2": -0.4, "asymmetry": 0.85, "Vzz_axis": "towards a neighbouring Nb", "isotope": "93Nb", "quadrupole_coupling_size_MHz": 3.12, "highest_NQR_line_MHz": 0.488}, "Nb2": {"Vzz_1e21_V_per_m2": -1.07, "asymmetry": 0.39, "Vzz_axis": "at 25° to its shortest bond (to Mo)", "isotope": "93Nb", "quadrupole_coupling_size_MHz": 8.26, "highest_NQR_line_MHz": 1.36}, "Nb3": {"Vzz_1e21_V_per_m2": -1.12, "asymmetry": 0.35, "Vzz_axis": "towards a neighbouring Nb", "isotope": "93Nb", "quadrupole_coupling_size_MHz": 8.7, "highest_NQR_line_MHz": 1.44}, "Nb4": {"Vzz_1e21_V_per_m2": 1.35, "asymmetry": 0.47, "Vzz_axis": "towards a neighbouring Nb", "isotope": "93Nb", "quadrupole_coupling_size_MHz": 10.4, "highest_NQR_line_MHz": 1.71}, "Nb5": {"Vzz_1e21_V_per_m2": -2.53, "asymmetry": 0.01, "Vzz_axis": "along its bonds to Mo and Nb", "isotope": "93Nb", "quadrupole_coupling_size_MHz": 19.6, "highest_NQR_line_MHz": 3.26}, "Nb6": {"Vzz_1e21_V_per_m2": -1.23, "asymmetry": 0.2, "Vzz_axis": "towards a neighbouring Nb", "isotope": "93Nb", "quadrupole_coupling_size_MHz": 9.49, "highest_NQR_line_MHz": 1.58}, "Nb7": {"Vzz_1e21_V_per_m2": 0.8, "asymmetry": 0.99, "isotope": "93Nb", "quadrupole_coupling_size_MHz": 6.21, "highest_NQR_line_MHz": 0.949}, "Nb8": {"Vzz_1e21_V_per_m2": 0.68, "asymmetry": 0.77, "Vzz_axis": "towards a neighbouring Nb", "isotope": "93Nb", "quadrupole_coupling_size_MHz": 5.24, "highest_NQR_line_MHz": 0.83}, "Nb9": {"Vzz_1e21_V_per_m2": 0.67, "asymmetry": 0.78, "Vzz_axis": "at 33° to its shortest bond (to Nb)", "isotope": "93Nb", "quadrupole_coupling_size_MHz": 5.22, "highest_NQR_line_MHz": 0.824}, "Mo": {"Vzz_1e21_V_per_m2": 1.2, "asymmetry": 0.35, "isotope": "95Mo", "quadrupole_coupling_size_MHz": 0.639, "highest_NQR_line_MHz": 0.187}}}, "structure": {"cell": {"a": 8.002, "b": 4.638, "c": 9.911, "beta": 105.29}, "sites": [["Nb", "2e", 0.0475, 0.25, 0.3987], ["Nb", "2e", 0.1544, 0.25, 0.6956], ["Nb", "2e", 0.2511, 0.25, 0.0022], ["Nb", "2e", 0.3559, 0.25, 0.3077], ["Nb", "2e", 0.5484, 0.25, 0.8928], ["Nb", "2e", 0.6502, 0.25, 0.198], ["Nb", "2e", 0.7424, 0.25, 0.5008], ["Nb", "2e", 0.8524, 0.25, 0.8009], ["Nb", "2e", 0.9498, 0.25, 0.1013], ["Mo", "2e", 0.4496, 0.25, 0.5994]], "relaxed_in": "r²SCAN", "starting_structure": "a guess, made by putting other elements into another crystal's structure, and relaxing or resizing it with learned potentials"}, "ground_state": {"method": "r²SCAN", "program": "dft", "energy_above_hull_meV_per_atom": 5, "magnetic_order": "none"}, "notes_on_the_results": {"notes": ["At Nb1, a coarser mesh of k-points changes the gradient by 15%.", "At Nb2, a coarser mesh of k-points changes the gradient by 13%.", "At Nb4, a coarser mesh of k-points changes the gradient by 11%.", "At Nb5, a coarser mesh of k-points changes the gradient by 5%.", "At Nb7, a coarser mesh of k-points changes the gradient by 21%.", "At Nb8, a coarser mesh of k-points changes the gradient by 10%.", "At Nb9, a coarser mesh of k-points changes the gradient by 6%.", "By Löwdin's projections, Nb4's d orbitals hold 4.28 electrons, and dxy + dx²−y² − (dxz + dyz)/2 − dz² is −0.05, with z along the axis of Vzz; Nb5's d orbitals hold 4.35 electrons, and dxy + dx²−y² − (dxz + dyz)/2 − dz² is +0.05, with z along the axis of Vzz; Nb6's d orbitals hold 4.35 electrons, and dxy + dx²−y² − (dxz + dyz)/2 − dz² is +0.05, with z along the axis of Vzz. These counts move charge from anions to cations, so they compare only between sites with like neighbours, and to about 0.03 electron. A positive imbalance makes Vzz more positive, but uneven p orbitals, which aren't counted, often outweigh it.", "At Mo, a coarser mesh of k-points may change the gradient by up to a quarter, or by 0.04 × 10²¹ V/m² where it is small.", "Where the asymmetry is near 1, Vzz's sign and axis say little."]}, "run_times": {"this_property": ["r²SCAN single point with electric field gradients, 2 runs (20 atoms): 21 s (240 k-points) and 37 s (540 k-points) on 16 vCPUs (AMD EPYC).", "r²SCAN single point (20 atoms, 240 k-points): 33 s on 16 vCPUs (AMD EPYC).", "Together these used 24 vCPU-minutes."]}}